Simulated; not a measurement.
{"formula": "Nb3O7F", "space_group": "Pnma", "property": "effective masses", "method": {"name": "r²SCAN without spin–orbit coupling or phonons, as the bare bands' conductivity masses, averaged over each edge's carriers at 300 K", "program": "The DFT code and BoltzTraP2 26.3.1", "known_error": "We have no test on bands as narrow as its holes', whose masses depend strongly on the functional, and whose real carriers often hop as small polarons, while in our tests the electrons' masses of 12 semiconductors were 8% off HSE06's."}, "notes": ["A carrier's mass is the harmonic mean over directions.", "The distance to the next band is the least at one k-point, among the states within 0.1 eV of the edge.", "Coordinates of k are in the reciprocal axes of the conventional cell.", "The remaining notes are on the crystal's structure and ground state.", "The gap in r²SCAN is typically 20 to 30% too narrow, by our tests."], "caution": "The crystal's structure or ground state is in some doubt; see the notes after the results.", "structure": {"cell": {"a": 15.712, "b": 10.428, "c": 3.798}, "sites": [["Nb", "4c", 0.0415, 0.25, 0.0326], ["Nb", "8d", 0.1652, 0.5542, 0.0008], ["O", "4c", 0.0287, 0.25, 0.5109], ["O", "8d", 0.0616, 0.6236, 0.9957], ["O", "8d", 0.1231, 0.1134, 0.0054], ["O", "8d", 0.2026, 0.5482, 0.5018], ["F", "4c", 0.2883, 0.25, 0.5037]], "relaxed_in": "r²SCAN", "starting_structure": "a calculated one from the Alexandria database"}, "values": {"electron_mass_mₑ": 0.85, "electron_masses_by_direction_mₑ": {"along c": 0.4, "along b": 1.2, "along a": 7.0}, "electron_density_of_states_mass_mₑ": 1.3, "effective_density_of_conduction_states_at_300_K_per_cm3": 3.7e+19, "conduction_bottom_at": "Γ", "distance_to_the_next_conduction_band_eV": 0.0, "hole_mass_mₑ": 3.2, "hole_masses_by_direction_mₑ": {"along b": 1.3, "along c": 9.8, "along a": 24}, "hole_density_of_states_mass_mₑ": 5.7, "effective_density_of_valence_states_at_300_K_per_cm3": 3.5e+20, "valence_top_at": "near k = (0, 0, 0.45)", "distance_to_the_next_valence_band_eV": 0.0}, "ground_state": {"method": "r²SCAN", "program": "dft", "energy_above_hull_meV_per_atom": 28, "magnetic_order": "none"}, "notes_on_the_results": {"notes": ["The remaining notes are on the crystal's structure and ground state.", "Another structure of this formula, one built by analogy with a form of Np₃O₇F, in space group Cm, lies 26 meV per atom below the crystal."]}, "run_times": {"this_property": ["r²SCAN single point with band energies, 6 runs (44 atoms, 20 k-points): from 15 s (bands at 24 k-points) to 1.9 min (bands at 249 k-points) on 16 vCPUs, summing to 6.4 min.", "BoltzTraP2, band interpolation and Boltzmann transport (44 atoms, 20 bands, 561 irreducible k-points): 14 s on 4 vCPUs (AMD EPYC).", "Together these used 1.7 vCPU-hours."]}}